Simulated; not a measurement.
{"formula": "Ta5Ru6Sn", "space_group": "P2/m", "property": "plasma frequency and Fermi velocity", "method": {"name": "r²SCAN", "program": "The DFT code and BoltzTraP2 26.3.1", "known_error": "In our tests on 28 metals, its plasma frequencies missed the measured ones by 13% in the median and were mostly too high, most of all in the magnets Fe and FeSn, at 1.7 and 2.6 times the measured."}, "notes": ["BoltzTraP2 interpolated the bands from 836 irreducible k-points. The sums over the Fermi surface are at 300 K, without spin–orbit coupling. The plasma frequency is Drude's, unscreened. All electrons are taken to have one mean free path λ, which isn't calculated. Correlations that make electrons heavier are left out."], "values": {"plasma_frequency_eV": 3.18, "rms_fermi_velocity_1e5_m_per_s": 3.36, "resistivity_times_mean_free_path_1e-16_ohm_m2": 17.7, "lowest_plasma_frequency_eV": 2.33, "highest_plasma_frequency_eV": 3.69, "resistivity_times_mean_free_path_along_best_axis_1e-16_ohm_m2": 14.7, "resistivity_times_mean_free_path_along_worst_axis_1e-16_ohm_m2": 28.3}, "structure": {"cell": {"a": 4.53, "b": 6.099, "c": 7.065, "beta": 103.75}, "sites": [["Ta", "1a", 0, 0, 0], ["Ta", "2m", 0.3538, 0, 0.6574], ["Ta", "2n", 0.3529, 0.5, 0.6585], ["Ru", "2j", 0.5, 0.2453, 0], ["Ru", "4o", 0.13, 0.2477, 0.3216], ["Sn", "1b", 0, 0.5, 0]], "relaxed_in": "r²SCAN", "starting_structure": "a calculated one from the Alexandria database"}, "ground_state": {"method": "r²SCAN", "program": "dft", "energy_above_hull_meV_per_atom": 42, "magnetic_order": "none"}, "notes_on_the_results": {"notes": ["The plasma frequency is 3.69 eV along b, 3.37 at 9° from the normal to the bc plane and 2.33 at 9° from c, with a root mean square of 3.18. On their own k-mesh, these sums have 0.54 states per eV and atom at the Fermi level.", "The resistivity times λ is 14.7 × 10⁻¹⁶ Ω m² along b, 15.1 at 10° from the normal to the bc plane and 28.3 at 10° from c, with a harmonic mean of 17.7."]}, "run_times": {"this_property": ["r²SCAN single point with band energies, 5 runs (12 atoms, 270 k-points): from 10 s (bands at 123 k-points) to 40 s (bands at 836 k-points) on 16 vCPUs, summing to 1.8 min.", "BoltzTraP2, band interpolation and Boltzmann transport, 3 runs (12 atoms): from 4 s (6 bands, 123 irreducible k-points) to 6 s (7 bands, 836 irreducible k-points) on 4 vCPUs (AMD EPYC), summing to 14 s.", "Together these used 30 vCPU-minutes."]}}